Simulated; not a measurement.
{"formula": "CeGd3S4", "space_group": "C2/m", "property": "relaxed structure and formation energy", "method": {"name": "r²SCAN", "program": "dft", "known_error": "On compounds other than oxides and halides in our tests, it missed measured formation enthalpies by 0.06 eV per atom and volumes by 1.6% on average. Its competing phases and elements may have used any of our builds. Put on one zero, their energies agreed within 0.13 meV per atom in nine of ten, but about one magnetic run in fifty ended in another state."}, "notes": ["A learned potential took the relaxation's first steps, and DFT finished it. No distortion of lower symmetry was looked for, except any that an order of spins or orbitals brings, so the crystal may be unstable against one.", "The hull is built from a list of measured and predicted phases of these elements, in the same method. Most of those were relaxed by a learned potential and then loosely by DFT, which in a few left the potential's cell as it was.", "The states at the Fermi level are averaged over about 0.1 eV.", "A label such as Gd1 counts that element's sites, in the structure's order.", "Our list of phases has no other structure of this formula, so none was compared.", "r²SCAN leaves the 4f electron of trivalent Ce at the Fermi level, which can make an insulator a metal. A partly filled 4f shell has several states in r²SCAN, and a calculation can end in one that is up to 0.1 eV per atom above the lowest.", "r²SCAN can give a metal moments that are too large, or that the real one lacks, and can choose the wrong order.", "The moment on Ce is the spin alone, without the orbital moment, which opposes the spin and is usually larger."], "caution": "Some of these results are doubtful; see the notes after them.", "values": {"formation_energy_eV_per_atom": -2.288, "energy_above_hull_meV_per_atom": 2, "cohesive_energy_eV_per_atom": 5.77, "band_gap_eV": 0.0, "states_at_fermi_level_per_eV_per_atom": 0.52, "unenhanced_sommerfeld_coefficient_mJ_per_K2_per_mol_of_atoms": 1.22, "density_g_per_cm3": 6.84, "volume_Å3_per_atom": 22.45, "magnetic_order": "ferrimagnetic", "kind_of_order_is_decided_in_this_method": false, "net_moment_μB_per_formula_unit": 5.91, "dimensions_of_bonding": 3, "is_polar": false, "nearest_neighbours_Å": {"Gd–S": 2.78, "Ce–S": 2.87}, "neighbours": {"Ce": "6 S (2 at 2.87 and 4 at 2.88 Å), 10 Gd (8 at 3.98 and 2 at 4.02 Å) and 2 Ce at 3.98 Å [CeS₆ octahedron]", "Gd1": "6 S (4 at 2.81 and 2 at 2.82 Å) [GdS₆ octahedron]", "Gd2": "6 S (3 at 2.78, 1 at 2.81 and 2 at 2.82 Å) [GdS₆ octahedron]", "S1": "5 Gd (1 at 2.78, 2 at 2.81 and 2 at 2.82 Å) and 1 Ce at 2.87 Å", "S2": "4 Gd (2 at 2.78, 1 at 2.81 and 1 at 2.82 Å) and 2 Ce at 2.88 Å"}, "shortest_distances_of_other_pairs_Å": {"Gd–Gd": 3.98}, "lowest_mixture_of_other_formulas": [{"formula": "GdS", "space_group": "Fm-3m", "share_of_atoms": 0.75, "formation_energy_eV_per_atom": -2.271, "structure_is_from": "the Materials Project"}, {"formula": "CeS", "space_group": "Fm-3m", "share_of_atoms": 0.25, "formation_energy_eV_per_atom": -2.349, "structure_is_from": "the Materials Project"}], "energy_above_that_mixture_meV_per_atom": 2}, "structure": {"cell": {"a": 13.279, "b": 3.98, "c": 6.901, "beta": 100.03}, "sites": [["Ce", "2a", 0, 0, 0], ["Gd", "2d", 0, 0.5, 0.5], ["Gd", "4i", 0.2515, 0, 0.7501], ["S", "4i", 0.1264, 0, 0.3821], ["S", "4i", 0.3703, 0, 0.13]], "relaxed_in": "r²SCAN", "before_relaxation": {"source": "a guess, made by putting other elements into another crystal's structure, and relaxing or resizing it with learned potentials", "space_group": "C2/m", "cell": {"a": 13.185, "b": 3.996, "c": 6.915, "beta": 100.04}, "sites": [["Ce", "2a", 0, 0, 0], ["Gd", "2d", 0, 0.5, 0.5], ["Gd", "4i", 0.2519, 0, 0.7509], ["S", "4i", 0.1266, 0, 0.3825], ["S", "4i", 0.3707, 0, 0.1305]]}}, "notes_on_the_results": {"notes": ["Through its 6 S, Ce shares edges with 2 Ce and 10 Gd, and corners with 6 Gd. Through its 6 S, Gd1 shares edges with 4 Ce and 8 Gd, and corners with 6 Gd (Gd–S–Gd 177 to 178°). Through its 6 S, Gd2 shares edges with 3 Ce and 9 Gd, and corners with 3 Ce and 3 Gd (Gd–S–Gd 177 to 178°).", "The formation energy is relative to fcc Ce, ferromagnetic hcp Gd and orthorhombic S₈.", "The relaxed crystal is itself among the listed phases, one built by analogy with a form of CeSm₃S₄.", "The magnetic order is undecided, since the lowest states are too close to rank with confidence."]}, "run_times": {"relaxation_and_ground_state": ["The learned potential PET-OMat, first guess at the structure, which DFT may not use (8 atoms): 10 s on 4 vCPUs (Intel Xeon).", "r²SCAN single point, 8 runs (8 atoms, spin-polarised): from 80 s (60 k-points) to 7.7 min (200 k-points, light settings) on 4 vCPUs (Intel Xeon), summing to 35 min.", "r²SCAN single point, 7 runs (spin-polarised): from 99 s to 5.3 min (both of those: 16 atoms, 100 k-points, light settings) on 16 vCPUs (Intel Xeon), summing to 18 min.", "r²SCAN relaxation (8 atoms, 240 k-points, spin-polarised, 5 steps): 3.3 min on 16 vCPUs (Intel Xeon).", "r²SCAN single point, 13 runs (spin-polarised): from 21 s (16 atoms, 96 k-points, light settings) to 4.7 min (16 atoms, 280 k-points) on 16 vCPUs (Intel Xeon), summing to 16 min.", "r²SCAN relaxation, 5 runs (16 atoms, spin-polarised): from 56 s (120 k-points, 4 steps) to 8.3 min (280 k-points, 4 steps) on 16 vCPUs (Intel Xeon), summing to 23 min.", "r²SCAN single point with band energies, 2 runs (8 atoms, 560 k-points, bands at 357 k-points, spin-polarised): 84 s to 1.9 min each on 16 vCPUs (Intel Xeon).", "Together these used 19 vCPU-hours."]}}